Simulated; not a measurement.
{"formula": "SrNbO2N", "space_group": "Ima2", "property": "Pockels effect", "method": {"name": "r²SCAN perturbation theory for χ⁽²⁾, the Raman tensors, the Born charges and the vibrations at Γ, in a clamped cell at 0 K and at low optical frequency", "program": "The DFT code, with our own scripts for combining those by Veithen, Gonze and Ghosez's formula", "known_error": "In our tests of χ⁽²⁾, from which the electrons' part follows, on CdTe, ZnGeP₂, GaAs and ZnO, whose gaps in r²SCAN are under 1.5 eV, the largest entries were 1.2, 1.2, 1.35 and 3.2 times those measured with infrared light (ZnO's by Zu et al., arXiv:2304.14532), and a smaller entry was far rougher."}, "notes": ["The electrons' response keeps r²SCAN's own gap, which is about 0.9 eV on its k-mesh, though a mesh can miss the band edges. The electrons' part of r doesn't rest on the vibrations, and is given for its own best directions."], "structure": {"cell": {"a": 5.705, "b": 5.731, "c": 8.059}, "sites": [["Sr", "4b", 0.25, 0.2464, 0], ["Nb", "4b", 0.25, 0.7353, 0.2469], ["O", "4a", 0, 0, 0.1993], ["O", "4b", 0.25, 0.6947, 0.9823], ["N", "4a", 0, 0, 0.7576]], "relaxed_in": "r²SCAN", "starting_structure": "a calculated one from the Open Quantum Materials Database"}, "values": {"largest_r_pm_per_V": null, "largest_n3r_pm_per_V": null, "largest_n3r_over_the_permittivity_along_the_field_pm_per_V": null, "largest_electrons_part_pm_per_V": 2.08, "refractive_indices_for_light_polarised": {"along a": 3.404, "along b": 2.72, "along c": 2.368}}, "ground_state": {"method": "r²SCAN", "program": "dft", "energy_above_hull_meV_per_atom": 10, "magnetic_order": "none"}, "notes_on_the_results": {"notes": ["No r is given. A vibration at Γ is imaginary, at 244i cm⁻¹, so in r²SCAN the crystal would distort, unless zero-point motion or heat holds it. The ions' response is given only at a minimum. That vibration's kinetic energy is 35% O, 33% Nb and 32% N. Moving the atoms along the vibration at 244i cm⁻¹ would lower the space group to Cc.", "The remaining notes are on the crystal's structure and ground state.", "The crystal's relaxation began in space group C2 with 10 atoms in the primitive cell, and ended within 0.03 Å of the higher symmetry of space group Ima2.", "The crystal lies 10 meV per atom above another structure of this formula, one from OQMD in space group Ima2 too but with its atoms arranged differently.", "At its size, the gap in r²SCAN is typically 20 to 40% too narrow, by our tests, and can be under half the real one."]}, "run_times": {"this_property": ["r²SCAN DFPT Raman tensors and χ⁽²⁾ with their ground state (10 atoms, 4×4×4 k-mesh, 7×7×7 k-mesh for the density and further k-points of its own for the field's response): 15 min on 16 vCPUs (Intel Xeon).", "r²SCAN DFPT Γ-point phonons, permittivity and Born charges with their ground state (10 atoms, 192 k-points, 600-point k-mesh for the density and further k-points of its own for the field's response): 53 s on 16 vCPUs (AMD EPYC).", "Together these used 4.2 vCPU-hours."]}}